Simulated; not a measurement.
{"formula": "ZrTiSbP", "space_group": "P-3m1", "property": "Mössbauer parameters", "of": {"nucleus": "121Sb"}, "method": {"name": "r²SCAN", "program": "dft", "known_error": "In our tests its isomer shifts missed 16 measured ones by 0.5 mm/s on average, and its quadrupole couplings missed 83 measured ones of various elements, three of them Sb's, by 10% in the median."}, "notes": ["The parameters are for atoms at rest. Velocities are for the γ ray of 37.13 keV. The coupling is eQVzz, for the ground level's tabulated quadrupole moment Q of −543 mb (Stone, IAEA, INDC(NDS)-0833, 2021).", "The isomer shift is against InSb, from the density at the nucleus by a straight line that is fitted to the measured shifts of 16 sites. In our tests that line put InSb itself at +0.47 mm/s, and not at zero. How well it ranks similar crystals hasn't been tested.", "Spin–orbit coupling is left out, which can move the gradients at and beside Sb. In our tests it moved some heavy elements' by next to nothing, and Bi's in Bi₂Se₃ by over half."], "values": {"sites": {"Sb": {"isomer_shift_mm_per_s": 1.06, "quadrupole_coupling_mm_per_s": 2.89, "Vzz_1e21_V_per_m2": -6.58, "asymmetry": 0, "Vzz_axis": "along c"}}}, "structure": {"cell": {"a": 3.745, "c": 12.949}, "sites": [["Zr", "2d", "1/3", "2/3", 0.109], ["Ti", "2d", "1/3", "2/3", 0.4051], ["Sb", "2d", "1/3", "2/3", 0.7352], ["P", "1a", 0, 0, 0], ["P", "1b", 0, 0, 0.5]], "relaxed_in": "r²SCAN", "starting_structure": "a calculated one from the Open Quantum Materials Database"}, "ground_state": {"method": "r²SCAN", "program": "dft", "energy_above_hull_meV_per_atom": 14, "magnetic_order": "none"}, "notes_on_the_results": {"notes": ["By Löwdin's projections, Sb's valence shell holds 1.58 s and 3.73 p electrons, of which the p orbital along the axis of Vzz holds 1.30 electrons, and the two across it 1.22 each on average. These counts move charge from anions to cations, so they compare only between sites with like neighbours, and to about 0.03 electron. In our tests an imbalance of under 0.2 electron followed the gradient poorly. In a few test crystals an s electron was worth about −19 mm/s of shift, and a p electron +1."]}, "run_times": {"this_property": ["r²SCAN single point with electric field gradients, 2 runs (8 atoms): 10 s (1,445 k-points) and 22 s (3,388 k-points) on 16 vCPUs (Intel Xeon).", "r²SCAN single point (8 atoms, 676 k-points): 35 s on 4 vCPUs (Intel Xeon).", "Together these used 11 vCPU-minutes."]}}